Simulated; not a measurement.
{"formula": "C8H8Br2N2O3", "space_group": "Cc", "property": "orbital make-up of the electronic states", "method": {"name": "r²SCAN+rVV10, with Löwdin's projections of the states", "program": "our DFT code", "known_error": "In our tests on 61 crystals, our DFT code and VASP agreed within 0.05 eV on a centre and 1 point on a share nine times in ten, but another choice of orbitals often changes a share by 10 to 60% of itself, and typically moves a centre by 0.1 eV, or by 0.3 for an early metal's d and 0.7 for a metal's p."}, "notes": ["Our DFT code projects the states on free atoms' orbitals, made orthogonal by Löwdin's method, and our own script averages over energy, so counts and shares are approximate.", "A shell's centre is the mean energy of the middle 80% of its filled states, over all its element's atoms, and its marks are the means around their 10% and 90% points. Its count includes its share of the bonds, so a formally empty shell has one too.", "What a shell has below the lowest energy that is counted, as in the 2s bands of N, O and F, is left out, so its count can be short.", "Energies are from the valence-band top, and states are counted down to −12 eV. A shell may have gaps between its marks, so its centre is a mean and needn't be a level. Weight in a distant band can pull a mark far out, and the centre too.", "The shares of the highest filled and the lowest empty state are means over any states that are degenerate with them. Those within 0.3 eV can differ, since a flatter band nearby can outweigh that state.", "The rest of the states lies in shells that aren't named, such as most elements' outer s, or in no orbital, as between the atoms.", "These states are calculated without spin–orbit coupling, which would split Br 4p.", "The remaining notes are on the crystal's structure and ground state.", "In a crystal of molecules, the gap in r²SCAN+rVV10 was typically 35 to 45% narrower than by G₀W₀ in our tests."], "structure": {"cell": {"a": 6.517, "b": 15.88, "c": 9.658, "beta": 92.55}, "sites": [["C", "4a", 0, 0.0317, 0], ["C", "4a", 0.0797, 0.1489, 0.1498], ["C", "4a", 0.1235, 0.194, 0.9117], ["C", "4a", 0.1845, 0.2807, 0.8939], ["C", "4a", 0.231, 0.0552, 0.9938], ["C", "4a", 0.2375, 0.1476, 0.0365], ["C", "4a", 0.3943, 0.3195, 0.4434], ["C", "4a", 0.4024, 0.3861, 0.5568], ["H", "4a", 0.0485, 0.2111, 0.1911], ["H", "4a", 0.1215, 0.1064, 0.235], ["H", "4a", 0.1532, 0.162, 0.814], ["H", "4a", 0.2882, 0.0425, 0.8919], ["H", "4a", 0.2555, 0.3965, 0.603], ["H", "4a", 0.3421, 0.4566, 0.8741], ["H", "4a", 0.3894, 0.1731, 0.0611], ["H", "4a", 0.4764, 0.4819, 0.0759], ["O", "4a", 0.0868, 0.3653, 0.3345], ["O", "4a", 0.3327, 0.3317, 0.2015], ["O", "4a", 0.4216, 0.4915, 0.3675], ["N", "4a", 0.2372, 0.3491, 0.8774], ["N", "4a", 0.261, 0.3421, 0.3144], ["Br", "4a", 0.2629, 0.2166, 0.5087], ["Br", "4a", 0.4072, 0.0129, 0.6202]], "relaxed_in": "r²SCAN+rVV10", "starting_structure": "a measured one from the Crystallography Open Database"}, "values": {"filled_shells": {"C 2p": {"electrons_per_atom": 2.6, "centre_eV": -4.71, "lower_mark_eV": -8.9, "upper_mark_eV": -1.8}, "H 1s": {"electrons_per_atom": 0.7, "centre_eV": -5.27, "lower_mark_eV": -9.4, "upper_mark_eV": -2.0}, "O 2p": {"electrons_per_atom": 4.5, "centre_eV": -3.55, "lower_mark_eV": -8.2, "upper_mark_eV": -0.8}, "N 2p": {"electrons_per_atom": 2.7, "centre_eV": -4.62, "lower_mark_eV": -8.4, "upper_mark_eV": -2.1}, "Br 4p": {"electrons_per_atom": 5.0, "centre_eV": -1.55, "lower_mark_eV": -4.6, "upper_mark_eV": -0.3}}, "shares_within_0.3_eV_of_the_valence_band_top_percent": {"Br 4p": 40, "O 2p": 36, "C 2p": 19, "H 1s": 2, "the rest": 2}, "shares_within_0.3_eV_of_the_conduction_band_bottom_percent": {"O 2p": 46, "N 2p": 31, "Br 4p": 11, "C 2p": 5, "H 1s": 1, "the rest": 5}, "shares_of_the_highest_filled_state_percent": {"Br 4p": 42, "O 2p": 34, "C 2p": 20, "H 1s": 2, "the rest": 2}, "shares_of_the_lowest_empty_state_percent": {"O 2p": 45, "N 2p": 30, "Br 4p": 13, "C 2p": 6, "H 1s": 1, "the rest": 6}}, "ground_state": {"method": "r²SCAN+rVV10", "program": "our DFT code", "energy_above_hull_meV_per_atom": 472, "magnetic_order": "none"}, "run_times": {"this_property": ["Our DFT code, r²SCAN+rVV10 single point with density of states (46 atoms, 48 k-points, 486-point k-mesh for the density of states): 2.1 min on 16 vCPUs (AMD EPYC)."]}}